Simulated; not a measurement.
{"material": "amorphous Si₆₉B₂₀Zn₁₁ oxide", "family": "silicate glasses and oxynitrides", "design": {"base": "Si", "second": "Zn", "second_percent": 11, "third": "B", "third_percent": 20, "fourth": null, "fourth_percent": 0, "nitrogen": 0}, "nominal_atomic_percent": {"B": 7.17, "O": 64.16, "Si": 24.73, "Zn": 3.94}, "method": "One cell of this glass, which learned potentials quenched from the melt and DFT then relaxed. One cell's values scatter about the glass's. Springs kept the hot anions from pairing. So fast a quench leaves more disorder than a real glass has, and the composition may really crystallise or unmix. VASP then calculated the cells in r²SCAN+rVV10 at one k-point, without spin. A cell counts as relaxed if no force is over 0.15 eV/Å. A learned potential proposes how the ions follow a strain or a field, and directions in which it slides are pinned. That can leave one cell's modulus a fifth too high. The moduli are Voigt's averages, an upper bound. Neighbours are counted within 1.32 times the cation's usual distance to its three nearest anions, and their means are over the cations. The mean bond length averages each kind of bond's median. The formation energy is from the elements' crystals and molecules, whose runs had their own cutoff and k-meshes, with no correction. The electrons' responses are plain r²SCAN's. The spectrum is of independent electrons on a finer mesh, with the empty bands raised by HSE06's shift. Tauc's line is fitted where α is 30,000 to 200,000 per cm, and no gap is given where it ends well below the cells' lowest transitions. The index is at 633 nm, from ε∞ in a finite field, with that spectrum's dispersion.", "check_against_measurements": {"summary": "Against measurements on dense films and bulk glasses of oxides and oxynitrides, this method's mean error, and its root-mean-square error in a change, were: density 1% low and 5% (45 cases); Young's modulus 18% low and 21% (29 cases); index 1% high and 3% (34 cases); dielectric constant κ 3% low and 37% (76 cases); Tauc gap 13% low and 23% (31 cases, and 1 with no value). Over amorphous materials of all sorts, they were 1% high and 2% for 50 bond lengths, and 1% high and 13% for 53 coordination numbers. No formation energy or thermal conductivity was compared.", "properties": {"density": {"bar": "met", "least_change_taken_as_resolved": "12%"}, "Young's modulus": {"bar": "missed, with an error in a change of 21% (23% among films), against a bar of 11% and 64% for predicting no change", "least_change_taken_as_resolved": "26%"}, "refractive index": {"bar": "missed, with an error in a change of 4.1% among films, against a bar of 3.5% and 19% for predicting no change", "least_change_taken_as_resolved": "7%"}, "dielectric constant κ": {"bar": "missed, with an error in a change of 37% (45% among films), against a bar of 15% and 90% for predicting no change", "least_change_taken_as_resolved": "57%"}, "Tauc gap": {"bar": "missed, with an error in a change of 23%, against a bar of 9% and 39% for predicting no change", "least_change_taken_as_resolved": "26%"}, "mean bond length": {"bar": "missed, with an error in a change of 2.7% among films, against a bar of 2% and 22% for predicting no change", "least_change_taken_as_resolved": "4%"}, "mean coordination number": {"bar": "missed, with an error in a change of 13% (15% among films), against a bar of 10% and 69% for predicting no change", "least_change_taken_as_resolved": "17%"}}}, "atoms_in_the_cell": {"B": 8, "O": 66, "Si": 25, "Zn": 4}, "density_g_per_cm3": 2.342, "youngs_modulus_gpa": 40.114, "mean_coordination": 3.757, "mean_bond_length_angstrom": 1.616, "formation_energy_ev_per_atom": -2.747, "bulk_modulus_gpa": 20.492, "shear_modulus_gpa": 17.088, "failures": [], "structure_from_the_learned_potential": {"cubic_cell_side_angstrom": 11.433, "positions_angstrom": {"B": [[0.648, 3.488, 1.91], [1.046, 0.527, 5.029], [9.948, 11.186, 1.366], [0.169, 9.407, 10.09], [5.693, 3.298, 5.897], [2.521, 2.184, 1.46], [3.774, 0.342, 2.392], [5.683, 2.837, 3.425]], "O": [[6.981, 2.832, 6.095], [4.268, 0.044, 1.162], [2.09, 8.818, 2.837], [8.202, 7.303, 5.336], [10.63, 10.027, 9.317], [0.045, 3.926, 3.031], [2.066, 6.717, 6.22], [9.627, 3.651, 10.454], [9.613, 2.477, 6.116], [2.384, 1.664, 0.196], [0.454, 4.832, 5.432], [7.671, 8.025, 2.097], [5.53, 6.658, 2.745], [2.745, 4.477, 8.142], [5.792, 7.404, 6.411], [8.637, 0.202, 5.176], [0.38, 5.421, 7.977], [10.901, 7.129, 6.235], [7.838, 1.471, 10.327], [5.744, 3.875, 2.47], [2.59, 1.192, 8.557], [11.311, 11.27, 1.555], [6.296, 8.762, 4.245], [0.944, 6.392, 3.395], [7.349, 5.609, 1.224], [0.254, 0.249, 7.59], [9.283, 7.194, 0.185], [3.018, 1.461, 2.521], [3.268, 8.976, 5.16], [0.007, 7.883, 1.481], [4.99, 3.855, 6.92], [3.836, 10.854, 3.407], [11.152, 0.843, 4.712], [6.828, 11.26, 0.797], [7.429, 9.576, 6.422], [11.399, 8.033, 10.294], [5.152, 3.213, 4.659], [6.859, 7.733, 11.043], [4.633, 3.479, 9.596], [10.029, 9.652, 6.045], [9.397, 11.285, 0.127], [8.615, 4.886, 6.253], [5.179, 9.768, 10.81], [0.879, 3.791, 9.972], [1.871, 1.106, 5.897], [5.356, 9.212, 1.899], [1.13, 9.08, 6.518], [1.216, 10.03, 10.61], [11.268, 5.609, 0.035], [11.302, 3.104, 0.859], [8.4, 3.107, 8.308], [4.861, 5.965, 8.452], [10.251, 1.364, 9.409], [9.19, 10.942, 2.486], [7.359, 5.234, 3.938], [11.27, 8.685, 4.072], [3.593, 8.22, 7.646], [1.413, 10.841, 4.282], [9.09, 2.114, 3.48], [9.015, 11.291, 7.747], [2.006, 3.397, 1.838], [5.967, 8.399, 8.722], [7.577, 10.152, 9.996], [9.877, 5.762, 4.005], [0.771, 2.838, 7.544], [6.018, 1.58, 3.117]], "Si": [[7.894, 11.413, 10.984], [6.43, 8.987, 10.118], [6.466, 5.302, 2.581], [7.808, 7.101, 0.758], [1.22, 4.103, 8.422], [4.368, 4.395, 8.32], [10.882, 7.18, 0.11], [0.625, 6.015, 6.51], [8.376, 3.342, 6.717], [1.449, 1.36, 7.486], [5.023, 7.44, 7.84], [5.411, 10.408, 0.833], [9.608, 1.514, 4.832], [11.389, 5.212, 3.95], [2.709, 9.86, 3.937], [9.002, 2.396, 9.621], [10.429, 11.427, 8.551], [2.548, 8.254, 6.43], [11.09, 4.062, 11.009], [8.712, 10.539, 6.365], [11.19, 8.63, 5.759], [6.924, 8.246, 5.635], [6.189, 8.153, 2.768], [0.749, 7.902, 2.891], [8.525, 5.776, 4.9]], "Zn": [[1.205, 0.145, 0.14], [10.899, 10.654, 3.424], [7.728, 0.883, 2.868], [3.319, 2.209, 9.959]]}}, "structure_relaxed_by_dft": {"cubic_cell_side_angstrom": 11.43, "positions_angstrom": {"B": [[0.648, 3.49, 1.921], [1.041, 0.543, 5.01], [9.95, 11.163, 1.363], [0.167, 9.401, 10.076], [5.689, 3.278, 5.903], [2.534, 2.196, 1.482], [3.814, 0.359, 2.412], [5.666, 2.812, 3.423]], "O": [[6.994, 2.848, 6.089], [4.284, 0.048, 1.171], [2.104, 8.819, 2.841], [8.189, 7.315, 5.318], [10.616, 10.0, 9.288], [0.037, 3.928, 3.038], [2.038, 6.732, 6.231], [9.631, 3.642, 10.455], [9.623, 2.504, 6.073], [2.377, 1.666, 0.221], [0.436, 4.837, 5.447], [7.678, 8.017, 2.109], [5.536, 6.645, 2.741], [2.73, 4.444, 8.118], [5.782, 7.409, 6.404], [8.627, 0.232, 5.163], [0.369, 5.422, 7.996], [10.876, 7.142, 6.26], [7.85, 1.46, 10.317], [5.738, 3.862, 2.477], [2.554, 1.221, 8.568], [11.313, 11.244, 1.566], [6.277, 8.768, 4.235], [0.964, 6.383, 3.399], [7.363, 5.598, 1.229], [0.243, 0.241, 7.568], [9.293, 7.188, 0.194], [3.064, 1.488, 2.538], [3.255, 8.982, 5.175], [0.012, 7.882, 1.49], [4.988, 3.812, 6.938], [3.853, 10.856, 3.42], [11.145, 0.852, 4.681], [6.843, 11.242, 0.794], [7.423, 9.588, 6.407], [11.409, 8.027, 10.301], [5.146, 3.18, 4.663], [6.861, 7.737, 11.057], [4.607, 3.483, 9.615], [10.022, 9.682, 6.003], [9.405, 11.258, 0.12], [8.626, 4.905, 6.254], [5.18, 9.776, 10.793], [0.88, 3.774, 9.973], [1.855, 1.127, 5.892], [5.359, 9.204, 1.886], [1.117, 9.095, 6.534], [1.206, 10.061, 10.576], [11.278, 5.599, 0.048], [11.306, 3.093, 0.867], [8.43, 3.096, 8.29], [4.84, 5.95, 8.429], [10.26, 1.35, 9.411], [9.178, 10.928, 2.482], [7.37, 5.217, 3.932], [11.285, 8.671, 4.08], [3.586, 8.22, 7.659], [1.422, 10.849, 4.274], [9.085, 2.124, 3.436], [9.006, 11.303, 7.734], [2.009, 3.406, 1.862], [5.968, 8.37, 8.726], [7.584, 10.136, 9.983], [9.884, 5.787, 4.006], [0.724, 2.837, 7.54], [5.998, 1.55, 3.098]], "Si": [[7.903, 11.395, 10.97], [6.429, 8.977, 10.113], [6.471, 5.287, 2.579], [7.817, 7.094, 0.763], [1.205, 4.091, 8.42], [4.354, 4.378, 8.317], [10.892, 7.171, 0.119], [0.601, 6.021, 6.528], [8.392, 3.355, 6.701], [1.424, 1.366, 7.477], [5.015, 7.431, 7.835], [5.415, 10.404, 0.827], [9.606, 1.533, 4.794], [11.391, 5.215, 3.956], [2.719, 9.868, 3.942], [9.014, 2.39, 9.614], [10.423, 11.413, 8.539], [2.536, 8.264, 6.446], [11.094, 4.052, 11.015], [8.7, 10.559, 6.345], [11.178, 8.638, 5.769], [6.91, 8.257, 5.626], [6.187, 8.145, 2.763], [0.768, 7.892, 2.894], [8.526, 5.788, 4.892]], "Zn": [[1.192, 0.153, 0.148], [10.876, 10.617, 3.441], [7.723, 0.884, 2.834], [3.298, 2.209, 9.986]]}}, "run_times": ["melt and quench on the learned potential PET-MAD-S 1.6 (with VASP's single points, to correct its pressure), 6 runs (98 to 103 atoms): 3,633 to 7,076 s each on 4 vCPUs (AMD EPYC, Intel Xeon).", "r²SCAN+rVV10 relaxation in VASP, 6 runs (98 to 103 atoms): 711 to 5,343 s each on 16 vCPUs (AMD EPYC).", "r²SCAN response to a field in VASP, 4 runs (98 to 103 atoms): 1,157 to 3,457 s each on 16 vCPUs (AMD EPYC).", "r²SCAN+rVV10 force constants in VASP, 4 runs (98 to 103 atoms): 1,461 to 2,132 s each on 16 vCPUs (AMD EPYC, Intel Xeon).", "r²SCAN+rVV10 elastic constants in VASP, 6 runs (98 to 103 atoms): 2,044 to 3,282 s each on 16 vCPUs (AMD EPYC, Intel Xeon).", "HSE06 levels in VASP, 4 runs (98 to 103 atoms): 172 to 299 s each on 16 vCPUs (AMD EPYC).", "r²SCAN optical spectrum in VASP, 4 runs (98 to 103 atoms): 503 to 984 s each on 16 vCPUs (AMD EPYC).", "r²SCAN response to a field in VASP (again, by damped steps, as the Born charges had missed their sum rule), 2 runs (98 to 103 atoms): 2,228 to 3,844 s each on 16 vCPUs (AMD EPYC)."]}